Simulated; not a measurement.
{"material": "amorphous SiO₂/largely crystalline HfO₂ with an oxide layer of 75% Ge and 25% Ba", "family": "dipole layers between amorphous silica and largely crystalline hafnia", "design": {"dopant": "Ba", "codopant": "Ge", "share": 75}, "added_cations_1e14_per_cm2": {"Ba": 1.81, "Ge": 5.44}, "method": "Learned potentials made this structure. NEP89 quenched the two films, and PET-MAD relaxed them, and then, with every mass set to 25 u, melted the middle of the stack at 5000 K, held it at 3200 K for 4.5 ps, cooled it to 1400 K in 9 ps and then to 100 K, and relaxed it. r²SCAN in our DFT code at 500 eV (PAW, Γ point, dipole correction) then relaxed it for up to 12 steps, towards 0.12 eV/Å. Atoms tagged 0 stayed where the potentials put them, and those tagged 2 moved as one body. The undoped stacks' and crystalline oxides' values were calculated beforehand in our DFT code, with the same PAW files. A threshold shift is the vacuum step of a blank, which is the same stack with a layer of HfO₂, less this stack's.", "check_against_measurements": {"summary": "This method missed its check against measured shifts twice. At first, against the stack with no layer, only three of La, Al, Y, Mg and Sc had the right sign, where four were asked. The blank was brought in after that, and Ti, Ta, Sr and three lanthanides were tried, the last with Y standing in for them in the melt. Differences between layers were then 0.32 V off (root mean square), where 0.25 was allowed and predicting no change gives 0.44. Against the blank, ten of the 11 shifts were too negative, and two of the three measured as positive weren't reproduced. The most negative shift was about twice the largest reported for it, and for the four new elements with negative measured shifts, differences were no better than predicting none. So the check supports a large change's direction, and not its size. Most measured doses are unknown, and two values are inferred from abstracts. The other elements, and the gap, thickness and energy, are unchecked.", "properties": {"threshold shift": {"bar": "missed, with differences between layers 0.32 V off, where 0.25 was allowed and predicting no change gives 0.44, and two of three measured positive shifts not reproduced", "least_change_taken_as_resolved": "0.75 V"}}}, "limits": "There is no silicon channel, gate metal or fixed charge, and the layer was put at the interface by hand. The potentials have no explicit long-range electrostatics. PET-MAD's energies favour large dipoles more than r²SCAN's do, so it probably exaggerates differences between layers. The slab's free faces can set its gap. The melt's height is fixed by an assumed volume for each oxide, which the added thickness mostly repeats.", "zero_of_the_shifts": "The blank only adds HfO₂ to HfO₂, which should shift nothing, yet its vacuum step lies 0.26 ± 0.05 V from that of the stack with no layer, for an unknown cause. So the zero of these shifts is unsure by about that much, and those from the blank were mostly more negative than the measured ones.", "cells": 126, "threshold_shift_V": {"mean": -0.513, "standard_error": 0.077}, "added_thickness_angstrom": {"mean": 2.771, "standard_error": 0.024}, "slab_gap_r2SCAN_plus_HSE06_opening_eV": {"mean": 4.67, "standard_error": 0.048}, "energy_per_cation_from_crystalline_oxide_eV": {"mean": -0.357, "standard_error": 0.028}, "single_cells_shifts_V": [-0.29, -1.29, -1.18, -1.1, -2.31, -0.89, -0.34, -0.14, -0.5, -2.62, -0.9, -0.23, -0.15, -0.76, -0.72, -0.28, -2.21, -0.54, -0.19, 0.32, -0.98, -1.36, -0.72, -2.91, 0.9, -0.57, -0.9, -1.32, -0.1, 1.71, -2.37, -0.92, -1.11, -0.57, -1.28, -1.56, 0.45, -0.17, -0.77, -0.53, 0.64, -1.93, -0.48, 0.9, -0.76, 0.57, -0.38, -0.17, -0.67, 0.06, -1.1, -1.17, -0.48, -0.24, -0.08, -1.48, -0.94, -0.17, -0.61, 1.02, -1.87, -0.68, -1.13, -0.3, -0.78, -1.51, 1.53, -0.24, -0.69, 0.19, -0.91, 0.69, 0.52, 0.59, -1.33, -1.18, -0.56, -2.18, -1.0, -1.89, -0.85, -0.71, -0.73, -0.75, -0.74, -1.35, -1.04, -1.31, -0.61, -0.33, -0.16, 1.15, -0.79, 0.63, 0.74, -1.02, -0.87, -1.08, -1.44, -0.18, 0.34, -0.41, -0.05, 0.45, 0.99, -0.47, 0.16, -0.25, -1.21, -0.51, 0.11, 0.2, -0.84, 0.64, -0.58, -0.27, 0.37, -0.12, 1.34, 0.13, -0.52, 0.16, 1.32, -2.01, -0.53, -0.04], "report": "Means over 126 cells, each ± its standard error. Learned potentials melted, quenched and relaxed them, and r²SCAN relaxed their middles further.\nLeft out: 2 because the gap was under 0.2 eV.\nThreshold shift from the blank: −0.51 ± 0.08 V. Single cells scatter by 0.86 V, with quartiles of −1.01, −0.55 and −0.09 V.\nThat is a dipole of −0.19 ± 0.03 D for each added cation, counted positive where the hafnia's side is positive.\nFrom the stack with no layer, the shift would be −0.24 ± 0.08 V. The check against measurements didn't settle which zero is better.\nFormal ionic charges on the same atoms, with no electronic screening, would give −0.83 ± 0.28 V from the blank.\nIn 4 of the cells, HSE06 at fixed atoms moves the shift by −0.02 ± 0.01 V. That isn't included.\nNo measured shift was compared for Ba.\nNo measured shift was compared for Ge.\nBa: effective coordination number 5.7, with Ba–O bonds of 2.73 Å. Of its oxygens, 42% also bind Si and 53% Hf. Its depths have a standard deviation of 1.6 Å.\nGe: effective coordination number 4.1, with Ge–O bonds of 1.77 Å. Of its oxygens, 29% also bind Si and 56% Hf. Its depths have a standard deviation of 1.9 Å.\nAgainst the stack with no layer, Si–O–Si bridges change by −0.6 ± 0.2 a cell, and oxygens on just one Si by +1.3 ± 0.4. Against the blank, whose HfO₂ itself opens about two bridges, they change by +1.5 ± 0.2 and −2.8 ± 0.3.\nThickness added to the stack with no layer: +2.77 ± 0.02 Å. The melt was held 2.70 Å taller, by an assumed 37.2 Å³ for each added cation with its oxygen, so this thickness mostly repeats an input.\nGap of the whole slab: 4.67 ± 0.05 eV, against 5.09 in the blank. It is r²SCAN's mean of 3.60 eV, plus the 1.07 eV that HSE06 adds in 4 of the cells.\nIn r²SCAN the highest filled state lies 95% on O, with 22% in the two unmelted outer layers. In r²SCAN the lowest empty state lies 57% on O, 19% on Ge, 18% on Hf, with 19% in the two unmelted outer layers. A state's shares are as our DFT code divides it among the atoms, and another division would give other shares.\nEnergy to take in a cation from BaO (space group 225, relaxed in r²SCAN in VASP) and GeO₂ (space group 136, relaxed in r²SCAN in VASP): −0.36 ± 0.03 eV. It includes what the fast quench leaves in the glass.\nr²SCAN's root mean square force on the melted atoms was 0.21 eV/Å before it relaxed them. The largest force left in a cell has a median of 0.10 eV/Å, and is at most 1.75.", "run_times": ["melt and quench of 2 cells with the learned potential PET-MAD, 64 runs (166 atoms): 2,185 to 6,612 s each on 4 vCPUs (AMD EPYC, Intel Xeon).", "r²SCAN relaxation in our DFT code, 128 runs (166 atoms): 106 to 1,053 s each on 16 vCPUs (AMD EPYC, Intel Xeon).", "HSE06 single point in our DFT code, 4 runs (166 atoms): 388 to 528 s each on 16 vCPUs (AMD EPYC)."]}